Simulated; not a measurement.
{"formula": "Sc2AgAu2", "space_group": "P4/mbm", "property": "plasma frequency and Fermi velocity", "method": {"name": "r²SCAN", "program": "The DFT code and BoltzTraP2 26.3.1", "known_error": "In our tests on 28 metals, its plasma frequencies missed the measured ones by 13% in the median and were mostly too high, most of all in the magnets Fe and FeSn, at 1.7 and 2.6 times the measured."}, "notes": ["BoltzTraP2 interpolated the bands from 686 irreducible k-points. The sums over the Fermi surface are at 300 K, without spin–orbit coupling. The plasma frequency is Drude's, unscreened. All electrons are taken to have one mean free path λ, which isn't calculated. Correlations that make electrons heavier are left out."], "values": {"plasma_frequency_eV": 4.1, "rms_fermi_velocity_1e5_m_per_s": 4.85, "resistivity_times_mean_free_path_1e-16_ohm_m2": 15.3, "lowest_plasma_frequency_eV": 3.73, "highest_plasma_frequency_eV": 4.75, "resistivity_times_mean_free_path_along_best_axis_1e-16_ohm_m2": 13.0, "resistivity_times_mean_free_path_along_worst_axis_1e-16_ohm_m2": 16.7}, "structure": {"cell": {"a": 7.608, "c": 3.405}, "sites": [["Sc", "4g", 0.1648, 0.6648, 0], ["Ag", "2b", 0, 0, 0.5], ["Au", "4h", 0.3661, 0.8661, 0.5]], "relaxed_in": "r²SCAN", "starting_structure": "a calculated one from the Alexandria database"}, "ground_state": {"method": "r²SCAN", "program": "dft", "energy_above_hull_meV_per_atom": 47, "magnetic_order": "none"}, "notes_on_the_results": {"notes": ["The plasma frequency is 3.73 eV in the ab plane and 4.75 along c, with a root mean square of 4.10. On their own k-mesh, these sums have 0.54 states per eV and atom at the Fermi level.", "The resistivity times λ is 16.7 × 10⁻¹⁶ Ω m² in the ab plane and 13.0 along c, with a harmonic mean of 15.3."]}, "run_times": {"this_property": ["r²SCAN single point with band energies (10 atoms, 216 k-points, bands at 54 k-points): 28 s on 4 vCPUs (AMD EPYC).", "r²SCAN single point with band energies, 6 runs (10 atoms, 216 k-points): from 10 s (bands at 120 k-points) to 25 s (bands at 686 k-points) on 16 vCPUs (AMD EPYC), summing to 1.7 min.", "BoltzTraP2, band interpolation and Boltzmann transport, 4 runs (10 atoms, 8 bands): from 6 s (54 irreducible k-points) to 8 s (686 irreducible k-points) on 4 vCPUs (Intel Xeon), summing to 26 s.", "Together these used 31 vCPU-minutes."]}}